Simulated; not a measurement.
{"material": "amorphous Al₅₄Si₄₆ oxynitride with 14% N", "family": "silicate glasses and oxynitrides", "design": {"base": "Si", "second": "Al", "second_percent": 54, "third": null, "third_percent": 0, "fourth": null, "fourth_percent": 0, "nitrogen": 14}, "nominal_atomic_percent": {"Al": 20.64, "N": 8.65, "O": 53.14, "Si": 17.58}, "method": "One cell of this glass, which learned potentials quenched from the melt and DFT then relaxed. One cell's values scatter about the glass's. Springs kept the hot anions from pairing. So fast a quench leaves more disorder than a real glass has, and the composition may really crystallise or unmix. VASP then calculated the cells in r²SCAN+rVV10 at one k-point, without spin. A cell counts as relaxed if no force is over 0.15 eV/Å. A learned potential proposes how the ions follow a strain or a field, and directions in which it slides are pinned. That can leave one cell's modulus a fifth too high. The moduli are Voigt's averages, an upper bound. Neighbours are counted within 1.32 times the cation's usual distance to its three nearest anions, and their means are over the cations. The mean bond length averages each kind of bond's median. The formation energy is from the elements' crystals and molecules, whose runs had their own cutoff and k-meshes, with no correction. The electrons' responses are plain r²SCAN's. The spectrum is of independent electrons on a finer mesh, with the empty bands raised by HSE06's shift. Tauc's line is fitted where α is 30,000 to 200,000 per cm, and no gap is given where it ends well below the cells' lowest transitions. The index is at 633 nm, from ε∞ in a finite field, with that spectrum's dispersion.", "check_against_measurements": {"summary": "Against measurements on dense films and bulk glasses of oxides and oxynitrides, this method's mean error, and its root-mean-square error in a change, were: density 1% low and 5% (45 cases); Young's modulus 18% low and 21% (29 cases); index 1% high and 3% (34 cases); dielectric constant κ 3% low and 37% (76 cases); Tauc gap 13% low and 23% (31 cases, and 1 with no value). Over amorphous materials of all sorts, they were 1% high and 2% for 50 bond lengths, and 1% high and 13% for 53 coordination numbers. No formation energy or thermal conductivity was compared.", "properties": {"density": {"bar": "met", "least_change_taken_as_resolved": "12%"}, "Young's modulus": {"bar": "missed, with an error in a change of 21% (23% among films), against a bar of 11% and 64% for predicting no change", "least_change_taken_as_resolved": "26%"}, "refractive index": {"bar": "missed, with an error in a change of 4.1% among films, against a bar of 3.5% and 19% for predicting no change", "least_change_taken_as_resolved": "7%"}, "dielectric constant κ": {"bar": "missed, with an error in a change of 37% (45% among films), against a bar of 15% and 90% for predicting no change", "least_change_taken_as_resolved": "57%"}, "Tauc gap": {"bar": "missed, with an error in a change of 23%, against a bar of 9% and 39% for predicting no change", "least_change_taken_as_resolved": "26%"}, "mean bond length": {"bar": "missed, with an error in a change of 2.7% among films, against a bar of 2% and 22% for predicting no change", "least_change_taken_as_resolved": "4%"}, "mean coordination number": {"bar": "missed, with an error in a change of 13% (15% among films), against a bar of 10% and 69% for predicting no change", "least_change_taken_as_resolved": "17%"}}}, "atoms_in_the_cell": {"Al": 20, "N": 8, "O": 52, "Si": 17}, "density_g_per_cm3": 2.868, "youngs_modulus_gpa": 129.76, "mean_coordination": 4.243, "mean_bond_length_angstrom": 1.746, "formation_energy_ev_per_atom": -2.778, "bulk_modulus_gpa": 98.419, "shear_modulus_gpa": 50.677, "failures": [], "structure_from_the_learned_potential": {"cubic_cell_side_angstrom": 10.435, "positions_angstrom": {"Al": [[3.851, 4.667, 0.595], [8.085, 9.974, 5.418], [2.969, 9.671, 10.036], [7.863, 7.212, 0.547], [9.766, 6.062, 2.434], [8.931, 3.933, 0.711], [6.826, 3.1, 6.99], [2.202, 0.822, 4.124], [4.924, 9.769, 5.461], [7.465, 1.791, 9.397], [9.568, 6.095, 8.943], [5.1, 7.052, 9.349], [2.213, 1.711, 1.318], [6.201, 4.547, 9.634], [0.289, 1.395, 9.756], [9.44, 8.041, 6.523], [3.018, 4.538, 5.246], [4.807, 6.714, 5.857], [5.694, 10.128, 0.138], [0.905, 7.067, 0.414]], "N": [[0.033, 2.907, 0.347], [5.646, 2.047, 2.935], [8.618, 6.716, 7.502], [0.489, 4.645, 2.256], [5.717, 9.809, 1.996], [9.257, 5.953, 0.516], [4.31, 5.213, 9.295], [0.666, 1.993, 8.124]], "O": [[8.359, 1.224, 5.256], [7.68, 8.003, 2.106], [5.811, 2.565, 5.709], [6.844, 10.321, 9.168], [0.457, 7.337, 9.144], [2.379, 9.041, 8.529], [1.408, 4.399, 4.655], [6.735, 4.715, 7.814], [4.36, 0.451, 9.595], [9.811, 2.767, 3.715], [4.654, 8.547, 10.138], [5.911, 2.261, 8.392], [5.501, 7.384, 3.305], [1.964, 8.561, 0.765], [0.717, 8.052, 6.665], [3.856, 5.887, 1.788], [10.112, 3.192, 6.153], [7.916, 3.867, 5.397], [2.627, 3.373, 0.796], [3.371, 1.734, 7.75], [8.45, 8.407, 9.835], [1.359, 9.997, 3.173], [3.568, 0.722, 1.694], [5.301, 0.132, 6.934], [7.818, 3.449, 1.994], [2.502, 6.475, 7.808], [9.117, 0.598, 9.6], [3.762, 6.002, 4.472], [6.666, 6.167, 5.589], [6.531, 9.49, 4.506], [0.423, 7.493, 2.199], [8.986, 8.602, 4.971], [8.537, 5.771, 3.63], [2.948, 7.995, 3.092], [9.973, 4.491, 8.482], [1.681, 0.607, 0.041], [4.271, 5.147, 6.566], [6.034, 4.482, 3.789], [6.609, 1.452, 0.541], [4.209, 8.284, 5.746], [1.681, 5.511, 0.071], [1.702, 2.183, 2.983], [5.436, 3.791, 0.742], [6.529, 6.315, 10.181], [8.59, 9.546, 7.32], [7.69, 3.557, 9.916], [8.327, 2.408, 7.791], [1.842, 1.476, 5.674], [5.756, 7.116, 7.655], [3.745, 3.239, 4.386], [4.005, 0.28, 4.182], [2.364, 3.902, 7.131]], "Si": [[8.329, 9.715, 8.935], [5.316, 3.058, 4.269], [1.654, 8.627, 2.42], [6.461, 8.655, 2.95], [7.083, 6.227, 7.239], [6.445, 2.723, 1.58], [0.793, 3.533, 3.482], [1.577, 7.802, 7.962], [9.872, 3.089, 7.736], [1.107, 4.145, 0.76], [7.357, 5.115, 4.448], [1.984, 2.196, 7.111], [4.006, 6.785, 3.078], [4.765, 1.072, 8.111], [9.046, 2.645, 5.094], [4.803, 0.587, 2.718], [3.318, 5.083, 7.893]]}}, "structure_relaxed_by_dft": {"cubic_cell_side_angstrom": 10.432, "positions_angstrom": {"Al": [[3.836, 4.666, 0.588], [8.072, 9.967, 5.426], [2.964, 9.68, 10.039], [7.867, 7.207, 0.538], [9.776, 6.061, 2.429], [8.908, 3.936, 0.691], [6.827, 3.1, 6.981], [2.208, 0.831, 4.134], [4.917, 9.76, 5.462], [7.452, 1.79, 9.388], [9.568, 6.088, 8.939], [5.097, 7.05, 9.352], [2.233, 1.701, 1.331], [6.19, 4.542, 9.621], [0.277, 1.409, 9.774], [9.43, 8.039, 6.518], [3.018, 4.543, 5.248], [4.807, 6.709, 5.856], [5.69, 10.128, 0.148], [0.932, 7.07, 0.41]], "N": [[0.019, 2.934, 0.349], [5.651, 2.045, 2.937], [8.614, 6.718, 7.503], [0.54, 4.672, 2.27], [5.738, 9.801, 2.003], [9.263, 5.935, 0.508], [4.315, 5.207, 9.292], [0.654, 1.98, 8.125]], "O": [[8.357, 1.215, 5.234], [7.687, 7.98, 2.102], [5.806, 2.563, 5.709], [6.828, 10.318, 9.162], [0.462, 7.33, 9.145], [2.366, 9.06, 8.53], [1.402, 4.387, 4.692], [6.724, 4.709, 7.804], [4.352, 0.449, 9.595], [9.812, 2.781, 3.7], [4.65, 8.544, 10.142], [5.903, 2.262, 8.388], [5.514, 7.373, 3.313], [1.987, 8.559, 0.766], [0.709, 8.05, 6.662], [3.878, 5.887, 1.778], [10.108, 3.177, 6.144], [7.914, 3.863, 5.395], [2.628, 3.358, 0.789], [3.368, 1.748, 7.759], [8.456, 8.418, 9.843], [1.373, 10.002, 3.18], [3.588, 0.709, 1.685], [5.29, 0.128, 6.936], [7.812, 3.453, 1.984], [2.518, 6.495, 7.809], [9.096, 0.617, 9.596], [3.763, 5.994, 4.467], [6.664, 6.167, 5.586], [6.526, 9.482, 4.516], [0.422, 7.503, 2.184], [8.971, 8.594, 4.966], [8.541, 5.763, 3.62], [2.956, 7.988, 3.089], [9.965, 4.489, 8.465], [1.669, 0.615, 0.058], [4.259, 5.143, 6.562], [6.029, 4.485, 3.786], [6.593, 1.454, 0.533], [4.199, 8.275, 5.749], [1.712, 5.509, 0.072], [1.712, 2.185, 2.988], [5.427, 3.794, 0.736], [6.535, 6.308, 10.163], [8.577, 9.552, 7.313], [7.673, 3.556, 9.903], [8.316, 2.403, 7.782], [1.841, 1.476, 5.682], [5.746, 7.109, 7.655], [3.739, 3.238, 4.389], [4.01, 0.28, 4.184], [2.347, 3.907, 7.16]], "Si": [[8.32, 9.721, 8.934], [5.312, 3.057, 4.266], [1.66, 8.629, 2.422], [6.476, 8.644, 2.955], [7.081, 6.225, 7.238], [6.433, 2.726, 1.575], [0.805, 3.544, 3.488], [1.576, 7.812, 7.958], [9.866, 3.079, 7.727], [1.116, 4.146, 0.766], [7.357, 5.115, 4.442], [1.975, 2.199, 7.121], [4.016, 6.779, 3.075], [4.757, 1.071, 8.112], [9.044, 2.64, 5.075], [4.817, 0.576, 2.722], [3.313, 5.09, 7.9]]}}, "run_times": ["melt and quench on the learned potential PET-MAD-S 1.6 (with VASP's single points, to correct its pressure), 6 runs (97 to 102 atoms): 3,414 to 7,618 s each on 4 vCPUs (AMD EPYC, Intel Xeon).", "r²SCAN+rVV10 relaxation in VASP, 6 runs (97 to 102 atoms): 201 to 536 s each on 16 vCPUs (AMD EPYC, Intel Xeon).", "r²SCAN response to a field in VASP, 4 runs (97 to 102 atoms): 532 to 1,075 s each on 16 vCPUs (AMD EPYC, Intel Xeon).", "r²SCAN+rVV10 force constants in VASP, 4 runs (97 to 102 atoms): 427 to 621 s each on 16 vCPUs (AMD EPYC, Intel Xeon).", "r²SCAN+rVV10 elastic constants in VASP, 6 runs (97 to 102 atoms): 605 to 947 s each on 16 vCPUs (AMD EPYC, Intel Xeon).", "HSE06 levels in VASP, 4 runs (97 to 102 atoms): 84 to 169 s each on 16 vCPUs (AMD EPYC).", "r²SCAN optical spectrum in VASP, 4 runs (97 to 102 atoms): 330 to 715 s each on 16 vCPUs (AMD EPYC, Intel Xeon)."]}